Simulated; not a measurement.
{"formula": "Sr3InRhO6", "space_group": "R-3c", "property": "relaxed structure and formation energy", "method": {"name": "r²SCAN", "program": "dft", "known_error": "On oxides and halides in our tests, it missed measured formation enthalpies by 0.07 eV per atom and volumes by 1% on average. Its competing phases and elements may have used any of our builds. Put on one zero, their energies agreed within 0.13 meV per atom in nine of ten, but about one magnetic run in fifty ended in another state."}, "notes": ["A learned potential took the relaxation's first steps, and DFT finished it. No distortion of lower symmetry was looked for, except any that an order of spins or orbitals brings, so the crystal may be unstable against one.", "The hull is built from a list of measured and predicted phases of these elements, in the same method. Most of those were relaxed by a learned potential and then loosely by DFT, which in a few left the potential's cell as it was.", "In our tests the cohesive energies of 22 transition metals missed by 0.4 eV per atom on average, and a compound carries its elements' errors in proportion.", "Our list of phases has no other structure of this formula, so none was compared.", "The gap of an oxide of Zn, Cd, In or tetravalent Sn in r²SCAN is often half the real one."], "values": {"formation_energy_eV_per_atom": -2.378, "energy_above_hull_meV_per_atom": 0, "cohesive_energy_eV_per_atom": 5.13, "band_gap_eV": 2.16, "gap_is_direct": false, "least_direct_gap_eV": 2.28, "density_g_per_cm3": 6.26, "volume_Å3_per_atom": 13.9, "magnetic_order": "none", "dimensions_of_bonding": 3, "is_polar": false, "nearest_neighbours_Å": {"Rh–O": 2.06, "In–O": 2.22, "Sr–O": 2.51}, "neighbours": {"Sr": "8 O at 2.51 to 2.69 Å", "In": "6 O at 2.22 Å [InO₆ trigonal prism]", "Rh": "6 O at 2.06 Å [RhO₆ octahedron, angles 84 to 96°]", "O": "1 Rh at 2.06 Å, 1 In at 2.22 Å (Rh–O–In 84°) and 4 Sr at 2.51 to 2.69 Å"}, "shortest_distances_of_other_pairs_Å": {"In–Rh": 2.86, "Sr–Rh": 3.2, "Sr–In": 3.56, "Sr–Sr": 3.6}, "lowest_mixture_of_other_formulas": [{"formula": "Sr4RhO6", "space_group": "R-3c", "share_of_atoms": 0.562, "formation_energy_eV_per_atom": -2.512, "structure_is_from": "the Materials Project"}, {"formula": "SrIn2O4", "space_group": "Pnma", "share_of_atoms": 0.318, "formation_energy_eV_per_atom": -2.242, "structure_is_from": "the Materials Project"}, {"formula": "Sr6Rh5O15", "space_group": "R32", "share_of_atoms": 0.099, "formation_energy_eV_per_atom": -1.992, "structure_is_from": "the Materials Project"}, {"formula": "Rh", "share_of_atoms": 0.021}], "energy_above_that_mixture_meV_per_atom": -56}, "structure": {"cell": {"a": 9.631, "c": 11.425}, "sites": [["Sr", "18e", 0.3694, 0, 0.25], ["In", "6a", 0, 0, 0.25], ["Rh", "6b", 0, 0, 0], ["O", "36f", 0.0206, 0.1748, 0.385]], "relaxed_in": "r²SCAN", "before_relaxation": {"source": "a calculated one from the Materials Project", "space_group": "R-3c", "cell": {"a": 9.739, "c": 11.586}, "sites": [["Sr", "18e", 0.3687, 0, 0.25], ["In", "6a", 0, 0, 0.25], ["Rh", "6b", 0, 0, 0], ["O", "36f", 0.0202, 0.1751, 0.3853]]}}, "notes_on_the_results": {"notes": ["Through its 8 O, Sr shares faces with 4 Sr and 2 Rh, edges with 4 Sr and 3 In, and corners with 4 Sr, 2 In and 2 Rh. Through its 6 O, In shares faces with 2 Rh, edges with 9 Sr, and corners with 6 Sr. Through its 6 O, Rh shares faces with 6 Sr and 2 In, and corners with 6 Sr.", "The formation energy is relative to fcc Sr (ferromagnetic in r²SCAN, unlike the real metal; the moments lower that metal by about 8 meV per Sr atom), tetragonal In, fcc Rh and O₂ molecules.", "The relaxed crystal is itself among the listed phases, one from the Materials Project, and the Materials Project or the COD lists a sample in its space group.", "No moments survive from a start with parallel spins.", "The band gap is indirect, from the zone-boundary point k = (0.5, 0.5, 0) to Γ. The least direct gap lies at Γ. Here k is in the reciprocal axes of the conventional cell."]}, "run_times": {"relaxation_and_ground_state": ["r²SCAN single point, 2 runs (22 atoms): 13 s (32 k-points, spin-polarised) and 16 s (128 k-points) on 4 vCPUs (AMD EPYC).", "r²SCAN relaxation (22 atoms, 32 k-points, 5 steps): 12 s on 4 vCPUs (AMD EPYC).", "r²SCAN single point with band energies (22 atoms, 32 k-points, bands at 42 k-points): 11 s on 16 vCPUs (AMD EPYC).", "r²SCAN single point with band energies (22 atoms, 32 k-points, bands at 20 k-points): 16 s on 4 vCPUs (AMD EPYC).", "Together these used 6.7 vCPU-minutes."]}}